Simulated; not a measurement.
{"formula": "B4C", "space_group": "R-3m", "property": "sound speeds, the Debye temperature, and rough estimates of the thermal conductivity", "method": {"name": "Christoffel's equation for sound, starting from the crystal as relaxed in SCAN", "program": "VASP 6.6.1", "run_in": "SCAN", "by_quantity": ["Debye temperature, longitudinal speed of sound, transverse speed of sound: SCAN, from the elastic constants"], "in_general": "The elastic constants, from strained cells in the ground state's own method, give the speeds and the Debye temperature. Cahill's model gives the conductivity of a glass, and Slack's formula a rough one for the crystal, with no scattering calculated and the anharmonicity guessed from Poisson's ratio. In our test on 51 measured crystals, with r²SCAN's elastic constants, Slack's was typically off by a factor of 2.6, either way. The ground state's own program gives the stresses. Our own scripts fit the elastic constants to them, and apply the published formulas.", "caveats": ["This is the ideal B₁₂(CCC) structure that was first published. Real boron carbide has mostly B₁₁C icosahedra and C–B–C chains, and a model of that is calculated apart."]}, "structure": {"cell": {"a": 5.62, "c": 12.048}, "sites": [["B", "18h", 0.108, 0.892, 0.386], ["B", "18h", 0.166, 0.834, 0.1404], ["C", "3a", 0, 0, 0], ["C", "6c", 0, 0, 0.1099]], "relaxed_in": "SCAN", "starting_structure": "a calculated one from the Materials Project"}, "values": {"longitudinal_sound_speed_of_a_polycrystal_in_km/s": 14.04, "shear_sound_speed_of_a_polycrystal_in_km/s": 8.75, "Debye_mean_of_the_sound_speeds_in_km/s": 9.61, "highest_sound_speed_in_any_direction_in_km/s": 14.9, "lowest_sound_speed_in_any_direction_in_km/s": 7.79, "acoustic_impedance_of_a_polycrystal_in_MRayl": 35.2, "Debye_temperature_from_the_elastic_constants_in_K": 1473, "least_lattice_thermal_conductivity_at_300_K_by_Cahill's_model_in_W/(m_K)": 1.87, "lattice_thermal_conductivity_at_300_K_by_Slack's_formula_in_W/(m_K)": 83.7}, "notes_on_the_results": {"notes": ["Sound, from the elastic constants by VASP's SCAN: in a polycrystal 14.04 km/s lengthwise and 8.75 in shear, from a bulk modulus of 238 GPa, a shear modulus of 192 GPa and a density of 2.51 g/cm³. Its acoustic impedance is 35.2 MRayl.", "The three waves' speeds in km/s are 14.56, 9.26 and 7.79 along a; 14.90, 7.95 and 7.95 along c. Over all directions they range from 7.79 to 14.90.", "Debye temperature: 1473 K, from a mean speed of 9.61 km/s, which is over the single crystal's directions and weights the slowest waves most.", "Cahill's model gives 1.87 W/(m K) at 300 K for the conductivity that its lattice would have as a glass, which is roughly the least that it could have.", "Slack's formula gives 84 W/(m K) at 300 K, for 15 atoms in the primitive cell and a Grüneisen parameter of 1.22, which is only guessed from Poisson's ratio, 0.18. No scattering of phonons was calculated."]}, "run_times": {"this_calculation": ["The learned potential PET-OMat, finite-difference Hessian to precondition DFT's relaxation, 5 runs (15 atoms): 9 to 12 s each on 4 vCPUs (AMD EPYC), summing to 55 s.", "VASP, SCAN relaxation in a fixed cell for the elastic constants, 4 runs (15 atoms, 175 k-points): from 1.7 min (3 steps) to 3.6 min (4 steps) on 16 vCPUs, summing to 10 min.", "VASP, SCAN relaxation in a fixed cell for the elastic constants (15 atoms, 175 k-points, 2 steps): 91 s on 4 vCPUs (Intel Xeon).", "Together these used 2.9 vCPU-hours."]}}